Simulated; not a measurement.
{"formula": "SrNi2F6", "space_group": "P-31m", "property": "lattice thermal conductivity", "of": {"temperature_K": 600}, "method": {"name": "the phonons' Boltzmann equation with three-phonon, four-phonon and isotope scattering but none by spins, and wave-like tunnelling between branches, on forces from r²SCAN+U", "program": "The DFT code, phono3py 4.13 and FourPhonon 1.3, with our own scripts for the force constants", "known_error": "In our tests near 300 K, some in PBEsol, crystals that were too anharmonic for this method or had imaginary modes came out at 0.3 to 4 times the measured value."}, "notes": ["The crystal is taken as perfectly ordered, and any mixing of its elements on one kind of site, as in a solid solution, would usually lower the conductivity, and greatly if their masses differ widely.", "The forces are those of the ferromagnetic state that was calculated, at 0 K. Heat that the spins carry is left out, and so is their scattering of phonons. That scattering would lower the lattice's part, above all where the spins are disordered. In our test at 300 K, MnF₂, MnO and MnTe, and NiO and Fe₂O₃ with a U, came out at 0.7 to 1.4 times their measured conductivities, but Cr₂O₃ at 3.4 times.", "Wavevectors q are in the reciprocal axes of the conventional cell.", "The remaining notes are on the crystal's structure and ground state.", "In our tests on five chlorides and bromides, the gap in r²SCAN with a U was up to 1.5 eV too narrow. We have tested no fluoride, whose gap may be several eV too narrow.", "r²SCAN+U can choose the wrong magnetic order, or give one to a crystal that really has none."], "caution": "Some of these results are doubtful; see the notes after them.", "values": {"conductivity_W_per_m_K": null}, "structure": {"cell": {"a": 5.247, "c": 5.24}, "sites": [["Sr", "1a", 0, 0, 0], ["Ni", "2d", "1/3", "2/3", 0.5], ["F", "6k", 0.3637, 0, 0.2884]], "relaxed_in": "r²SCAN+U (U = 2.4 eV on Ni)", "starting_structure": "a calculated one from the Alexandria database"}, "ground_state": {"method": "r²SCAN+U", "program": "dft", "energy_above_hull_meV_per_atom": 14, "magnetic_order": "ferromagnetic", "kind_of_order_is_decided_in_this_method": false}, "notes_on_the_results": {"notes": ["The conductivity isn't settled, since in displacements as large as thermal motion's at 600 K the cubic forces are 30.8% of the harmonic ones, and we trust force constants of the lattice at rest only up to 30%. Its phonons' widths are on average 6.2% of their frequencies. The fitted force constants give no imaginary phonon.", "The solution itself came to 2.26 W/(m K), as a mean over directions. That and the figures below may be far off, and count as no values. In our tests, crystals that were too anharmonic mostly came out at 0.4 to 0.9 times their measured conductivities, but CuI at 4 times. The force constants were fitted to the forces in 100 randomly displaced supercells, with Born charges found by perturbation theory with PBEsol+U, on the crystal as relaxed in that, with a U of 6.2 eV on Ni.", "By direction, the solution came to 2.47 W/(m K) in the plane of a and b, and 1.85 along c.", "The heat capacity is 2.87 MJ/(m³ K). In displacements as large as classical thermal motion's, the cubic forces are 31% of the harmonic ones. The strongest bonds set that figure, which says little of a loosely held atom. Over all the modes, most of which carry little heat, the phonons' widths are on average 6.2% of their frequencies. Four-phonon collisions make 16% of the scattering of those that carry the heat.", "Half of the heat is carried by phonons below 57 cm⁻¹, and nine tenths below 142, in a spectrum that reaches 496. Half is carried by free paths of over 9.3 nm, in modes that hold 1.1% of the heat capacity. Half is carried by phonons that are faster than 2.5 km/s, and half by those that live longer than 3.1 ps. These medians follow whichever modes still carry the heat, so more scattering can raise them.", "By frequency, in steps of 25 cm⁻¹ from zero, the shares of the heat are 14, 30, 24, 12, 6, 4, 2, 1 and 1%, with 4% above 225. By branch, counted from the lowest at each wavevector, the first 6 carry 24, 29, 26, 4, 3 and 3%, and the other 21 together 11%.", "These are the 8 modes with the largest shares of the heat on this mesh of 1,331 wavevectors, each with its number of equivalent wavevectors, its frequency, speed and lifetime, and their joint share: branch 3 at q = (1/11, 0, 0), ×6, 35 cm⁻¹, 5.2 km/s, 17 ps, 6.8%; branch 1 at q = (1/11, 0, 1/11), ×12, 20 cm⁻¹, 2.5 km/s, 31 ps, 4.9%; branch 2 at q = (1/11, 0, 1/11), ×12, 24 cm⁻¹, 3.4 km/s, 13 ps, 3.7%; branch 3 at q = (1/11, 0, 1/11), ×12, 47 cm⁻¹, 5.1 km/s, 5.2 ps, 3.4%; branch 2 at q = (1/11, 0, 0), ×6, 22 cm⁻¹, 3.3 km/s, 17 ps, 2.8%; branch 3 at q = (1/11, 1/11, 0), ×6, 61 cm⁻¹, 5.3 km/s, 5.6 ps, 1.7%; branch 2 at q = (2/11, 0, 1/11), ×12, 41 cm⁻¹, 3.5 km/s, 7.3 ps, 1.7%; branch 3 at q = (0, 0, 1/11), ×2, 27 cm⁻¹, 4.5 km/s, 14 ps, 1.4%. The modes nearest Γ also stand for the longer waves that the mesh misses, so their shares, and those of the lowest frequencies, depend on the mesh. The four-phonon rates are sampled at random, so the lifetime and share of a mode that is scattered mostly that way can be far off.", "It would be 16% higher without four-phonon scattering, the same with one isotope of each element, and the same by relaxation times. Tunnelling between modes gives 19% of it, or 0.42 W/(m K), which is left out of the shares of the heat above. Our own correction for the longest sound waves, which phono3py's mesh samples poorly, gives 9% of the conductivity. In grains of 100 nm, whose walls scatter every phonon, it is 1.95 W/(m K), or 86% as much. That includes 0.42 W/(m K) of tunnelling, which was calculated again with the walls' scattering added to the modes' widths. Of the heat in those grains, tunnelling aside, half is carried below 63 cm⁻¹ and nine tenths below 161, and the lowest three branches carry 75%. With tunnelling, the conductivity within such a grain is 2.11 W/(m K) along a, 2.11 along b and 1.62 along c. Tunnelling isn't calculated again for the mean values without four-phonon scattering and with one isotope of each element, but is held at 0.42 W/(m K).", "By the fitted force constants, the lowest optical mode at Γ is 103 cm⁻¹, with 64% of its kinetic energy on F and 35% on Sr; and the lowest mode of the waves that double the cell, at L, is 36 cm⁻¹, moving the atoms mostly perpendicular to c, with 40% of its kinetic energy on F, 35% on Sr and 25% on Ni. Under 40 cm⁻¹ the fit can be off by tens of cm⁻¹, and can hide a weak instability. A mode can be low because its atoms are heavy, so these shares needn't show which atom is held most loosely.", "At 600 K its phonons are strongly damped. Heat then also shifts their frequencies, which is left out, and can change the value by a third or more.", "A separate calculation of its harmonic spectrum, by frozen waves, found no imaginary mode at its own wavevectors.", "The remaining notes are on the crystal's structure and ground state.", "The magnetic order is undecided, since the lowest states are too close to rank with confidence.", "The gap depends on the order: in r²SCAN+U and on the same k-points, another state, with opposed spins and no net moment, has a gap that is 0.07 eV wider."]}, "run_times": {"this_property": ["Drawing of randomly displaced supercells: 2 s on 4 vCPUs (AMD EPYC).", "r²SCAN+U single point, 82 runs (spin-polarised): from 8 s (45 atoms, 6 k-points) to 30 s (45 atoms, 16 k-points) on 16 vCPUs (AMD EPYC), summing to 19 min.", "r²SCAN+U single point, 22 runs (spin-polarised): from 19 s to 39 s (both of those: 27 atoms, 12 k-points) on 4 vCPUs, summing to 9.4 min.", "PBEsol+U single point, 2 runs (9 atoms, spin-polarised): 8 s (81 k-points) and 9 s (7×7×7 k-mesh) on 4 vCPUs.", "PBEsol+U relaxation (9 atoms, 81 k-points, spin-polarised, 5 steps): 12 s on 4 vCPUs (Intel Xeon).", "PBEsol+U single point with band energies, 3 runs (9 atoms, 7×7×7 k-mesh, spin-polarised): from 12 s (bands at 68 k-points) to 17 s (bands at 33 k-points) on 4 vCPUs, summing to 45 s.", "PBEsol+U DFPT permittivity and Born charges with their ground state (9 atoms, 81 k-points, further k-points of its own for the field's response, spin-polarised): 42 s on 4 vCPUs (Intel Xeon).", "phono3py and FourPhonon, phonon Boltzmann transport with three-phonon scattering and randomly sampled four-phonon processes, after a fit of force constants to given forces (9 atoms, 1,331 three-phonon q-points): 5.0 min on 16 vCPUs (AMD EPYC).", "Together these used 7.2 vCPU-hours."]}}